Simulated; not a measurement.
{"formula": "Al4C3", "space_group": "R-3m", "property": "band gap", "method": {"name": "HSE06, without phonons or spin–orbit coupling, but for the values that name the coupling", "program": "dft", "known_error": "In our tests on 150 semiconductors to which it gave 1 to 4 eV, HSE06 missed the measured gap by 0.3 eV on average, and was up to about 1 eV too narrow in ionic ones."}, "notes": ["Coordinates of k are in the reciprocal axes of the conventional cell."], "structure": {"cell": {"a": 3.337, "c": 24.948}, "sites": [["Al", "6c", 0, 0, 0.1301], ["Al", "6c", 0, 0, 0.2935], ["C", "3a", 0, 0, 0], ["C", "6c", 0, 0, 0.2168]], "relaxed_in": "r²SCAN", "starting_structure": "a measured one from the Crystallography Open Database"}, "values": {"band_gap_eV": 2.16, "gap_type": "indirect", "valence_top_at": "Γ", "conduction_bottom_at": "zone-boundary point k = (0.5, 0, 0.5)", "least_direct_gap_eV": 2.89, "least_direct_gap_at": "zone-boundary point k = (0.5, 0, 0.5)", "band_gap_with_spin_orbit_eV": 2.16}, "measured": ["The measured band gap is about 2.3 eV, at an unstated temperature, by optical absorption, on a single crystal, taken here to be of the form with space group R-3m (Kioseoglou et al., Physica Status Solidi (b), 2019).", "A measured gap includes the effects of vibrations and of spin–orbit coupling, which usually narrow it, and an optical one is lower again by the exciton's binding. Where the gap is indirect, a value that isn't said to be direct or indirect may be the lowest direct gap.", "Measured: band gap 2.3 eV (single crystal, optical absorption).", "Measured: band gap 3.0 eV (approximate value)."], "ground_state": {"method": "r²SCAN", "program": "dft", "energy_above_hull_meV_per_atom": 0, "band_gap_eV": 1.7, "magnetic_order": "none"}, "notes_on_the_results": {"notes": ["Spin–orbit coupling doesn't change the gap in r²SCAN on this structure, and so is taken not to change HSE06's."]}, "run_times": {"this_property": ["HSE06 single point with band energies (7 atoms, 121 k-points, bands at 3 k-points): 25 s on 16 vCPUs (AMD EPYC).", "r²SCAN+SOC single point with band energies (7 atoms, 121 k-points, with a search for the band edges): 15 s on 16 vCPUs (Intel Xeon).", "Together these used 11 vCPU-minutes.", "Of these, the runs added for a study of the band edges with spin–orbit coupling used 4.0 vCPU-minutes."]}}